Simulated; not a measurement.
{"formula": "Sr2Ag3InSn4", "space_group": "P-4m2", "property": "relaxed structure and formation energy", "method": {"name": "r²SCAN", "program": "dft", "known_error": "On alloys and other crystals with few anions or none in our tests, it missed measured formation enthalpies by 0.05 eV per atom and volumes by 1.5% on average. Its competing phases and elements may have used any of our builds. Put on one zero, their energies agreed within 0.13 meV per atom in nine of ten, but about one magnetic run in fifty ended in another state."}, "notes": ["A learned potential took the relaxation's first steps, and DFT finished it. No distortion of lower symmetry was looked for, except any that an order of spins or orbitals brings, so the crystal may be unstable against one.", "The values with spin–orbit coupling rest on a further run, with no atom moved. All the others leave it out.", "The hull is built from a list of measured and predicted phases of these elements, in the same method. Most of those were relaxed by a learned potential and then loosely by DFT, which in a few left the potential's cell as it was.", "In our tests the cohesive energies of 22 transition metals missed by 0.4 eV per atom on average, and a compound carries its elements' errors in proportion.", "The states at the Fermi level are averaged over about 0.1 eV.", "A label such as Ag1 counts that element's sites, in the structure's order.", "The formation energy is relative to fcc Sr (ferromagnetic in r²SCAN, unlike the real metal; the moments lower that metal by about 8 meV per Sr atom), fcc Ag, tetragonal In and grey Sn.", "Our list of phases has no other structure of this formula, so none was compared.", "r²SCAN puts grey tin, the reference for Sn, about 0.1 eV per atom too far below white tin, the metal (against the real difference in Mehl et al., arXiv:2010.07168). So a metal's formation energy can be about 0.1 eV too high for each Sn atom, as our fit to measured intermetallics also finds, with a wide scatter. That changes its energy above the hull only where elemental Sn is a competing phase."], "structure": {"cell": {"a": 4.6, "c": 12.361}, "sites": [["Sr", "2g", 0, 0.5, 0.2548], ["Ag", "1a", 0, 0, 0], ["Ag", "2g", 0, 0.5, 0.6386], ["In", "1b", 0.5, 0.5, 0], ["Sn", "1c", 0.5, 0.5, 0.5], ["Sn", "1d", 0, 0, 0.5], ["Sn", "2g", 0, 0.5, 0.8573]], "relaxed_in": "r²SCAN", "before_relaxation": {"source": "a calculated one from the Alexandria database", "space_group": "P-4m2", "cell": {"a": 4.628, "c": 12.482}, "sites": [["Sr", "2g", 0, 0.5, 0.2531], ["Ag", "1a", 0, 0, 0], ["Ag", "2g", 0, 0.5, 0.6394], ["In", "1b", 0.5, 0.5, 0], ["Sn", "1c", 0.5, 0.5, 0.5], ["Sn", "1d", 0, 0, 0.5], ["Sn", "2g", 0, 0.5, 0.8572]]}}, "values": {"formation_energy_eV_per_atom": -0.395, "energy_above_hull_meV_per_atom": 0, "cohesive_energy_eV_per_atom": 3.16, "band_gap_eV": 0.0, "states_at_fermi_level_per_eV_per_atom": 0.24, "unenhanced_sommerfeld_coefficient_mJ_per_K2_per_mol_of_atoms": 0.56, "density_g_per_cm3": 6.91, "volume_Å3_per_atom": 26.15, "magnetic_order": "none", "formation_energy_with_spin_orbit_eV_per_atom": -0.397, "band_gap_with_spin_orbit_eV": 0.0, "states_at_fermi_level_with_spin_orbit_per_eV_per_atom": 0.24, "dimensions_of_bonding": 3, "is_polar": false, "nearest_neighbours_Å": {"Ag–Sn": 2.7, "In–Sn": 2.9, "Sr–Ag": 3.51}, "neighbours": {"Sr": "6 Ag (4 at 3.51 and 2 at 3.90 Å), 8 Sn (4 at 3.53 and 4 at 3.81 Å) and 2 In at 3.90 Å", "Ag1": "4 Sn at 2.90 Å, 4 In at 3.25 Å and 4 Sr at 3.90 Å", "Ag2": "5 Sn (1 at 2.70 and 4 at 2.87 Å) and 4 Sr at 3.51 Å", "In": "4 Sn at 2.90 Å, 4 Ag at 3.25 Å and 4 Sr at 3.90 Å", "Sn1 and Sn2": "4 Ag at 2.87 Å, 4 Sn at 3.25 Å and 4 Sr at 3.81 Å [distorted cuboctahedron]", "Sn3": "3 Ag (1 at 2.70 and 2 at 2.90 Å), 2 In at 2.90 Å and 4 Sr at 3.53 Å"}, "lowest_mixture_of_other_formulas": [{"formula": "SrAg2Sn2", "space_group": "I4/mmm", "share_of_atoms": 0.625, "formation_energy_eV_per_atom": -0.381, "structure_is_from": "the Materials Project"}, {"formula": "SrAgIn2Sn", "space_group": "I4mm", "share_of_atoms": 0.25, "formation_energy_eV_per_atom": -0.435, "structure_is_by_analogy": true}, {"formula": "SrSn2", "space_group": "P6_3mc", "share_of_atoms": 0.075, "formation_energy_eV_per_atom": -0.604, "structure_is_by_analogy": true}, {"formula": "Sn", "share_of_atoms": 0.05}], "energy_above_that_mixture_meV_per_atom": -3}, "notes_on_the_results": {"notes": ["The relaxed crystal is itself among the listed phases, one from Alexandria.", "No lower state came from starting with parallel spins."]}, "run_times": {"relaxation_and_ground_state": ["The learned potential PET-MAD, first guess at the structure, which DFT may not use (10 atoms): 11 s on 4 vCPUs (AMD EPYC).", "r²SCAN single point, 5 runs (10 atoms): from 13 s (128 k-points, light settings) to 30 s (324 k-points) on 4 vCPUs (AMD EPYC), summing to 99 s.", "r²SCAN relaxation, 2 runs (10 atoms): 10 s (144 k-points, 5 steps) and 17 s (324 k-points, 4 steps) on 16 vCPUs (AMD EPYC).", "r²SCAN single point with band energies (10 atoms, 196 k-points, bands at 101 k-points): 16 s on 16 vCPUs (AMD EPYC).", "r²SCAN single point with density of states (10 atoms, 147 k-points, 1,176-point k-mesh for the density of states): 13 s on 16 vCPUs (AMD EPYC).", "r²SCAN+SOC single point with density of states (10 atoms, 147 k-points, 1,176-point k-mesh for the density of states): 57 s on 16 vCPUs (AMD EPYC).", "Together these used 37 vCPU-minutes."]}}